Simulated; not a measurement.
{"formula": "Tl2ZnSnTe4", "space_group": "I-42m", "property": "Bader charges", "method": {"name": "r²SCAN+rVV10, with Bader's analysis of the density", "program": "our DFT code", "known_error": "In our tests on over 100 crystals, our DFT code's and VASP's mean charges of an element differed by 0.01 e in the median, and by about 0.3 e at most, in perchlorates, where our DFT code's match a calculation with all the electrons."}, "notes": ["A Bader charge is not an oxidation state: in a salt it's usually smaller, and in an alloy it also counts how the atoms share the space.", "Our own script averages the atoms' charges, and gives any maximum of the density on a bond between two like atoms of a non-metal or metalloid to those atoms.", "The values leave out spin–orbit coupling.", "The remaining notes are on the crystal's structure and ground state.", "Without spin–orbit coupling, a narrow gap in r²SCAN+rVV10 of a compound of Sb, Te, Hg or Tl can be too wide as well as too narrow."], "structure": {"cell": {"a": 8.506, "c": 6.977}, "sites": [["Tl", "4c", 0, 0.5, 0], ["Zn", "2a", 0, 0, 0], ["Sn", "2b", 0, 0, 0.5], ["Te", "8i", 0.1751, 0.1751, 0.2411]], "relaxed_in": "r²SCAN+rVV10", "starting_structure": "a calculated one, made by putting other elements into a structure from the Materials Project or the Crystallography Open Database and relaxing it with the learned potential PET-OMat"}, "values": {"mean_charges_e": {"Tl": 0.49, "Zn": 0.59, "Sn": 0.8, "Te": -0.59}, "mean_basin_volumes_Å3": {"Tl": 28.9, "Zn": 16.3, "Sn": 23.4, "Te": 38.7}}, "ground_state": {"method": "r²SCAN+rVV10", "program": "our DFT code", "energy_above_hull_meV_per_atom": 0, "magnetic_order": "none"}, "run_times": {"this_property": ["Our DFT code, r²SCAN+rVV10 single point with Bader charges (8 atoms, 144 k-points): 34 s on 4 vCPUs (Intel Xeon)."]}}